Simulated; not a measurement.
{"formula": "Ta3NbW", "space_group": "C2/m", "property": "relaxed structure and formation energy", "method": {"name": "r²SCAN", "program": "dft", "known_error": "On alloys and other crystals with few anions or none in our tests, it missed measured formation enthalpies by 0.05 eV per atom and volumes by 1.5% on average. Its competing phases and elements may have used one too. Put on one zero, their energies agreed within 0.13 meV per atom in nine of ten, but about one magnetic run in fifty ended in another state."}, "notes": ["A learned potential took the relaxation's first steps, and DFT finished it. No distortion of lower symmetry was looked for, except any that an order of spins or orbitals brings, so the crystal may be unstable against one.", "The values with spin–orbit coupling rest on a further run, with no atom moved. All the others leave it out.", "The hull is built from a list of measured and predicted phases of these elements, in the same method. Most of those were relaxed by a learned potential and then loosely by DFT, which in a few left the potential's cell as it was.", "In our tests the cohesive energies of 22 transition metals missed by 0.4 eV per atom on average, and a compound carries its elements' errors in proportion.", "The states at the Fermi level are averaged over about 0.1 eV.", "A label such as Ta1 counts that element's sites, in the structure's order.", "The formation energy is relative to bcc Ta, bcc Nb and bcc W.", "Our list of phases has no other structure of this formula, so none was compared."], "structure": {"cell": {"a": 13.46, "b": 4.629, "c": 5.674, "beta": 98.11}, "sites": [["Ta", "4i", 0.0035, 0, 0.2531], ["Ta", "4i", 0.2, 0, 0.6445], ["Ta", "4i", 0.3988, 0, 0.047], ["Nb", "4i", 0.1996, 0, 0.1485], ["W", "4i", 0.403, 0, 0.5474]], "relaxed_in": "r²SCAN", "before_relaxation": {"source": "a calculated one from the Alexandria database", "space_group": "C2/m", "cell": {"a": 13.534, "b": 4.634, "c": 5.714, "beta": 97.9}, "sites": [["Ta", "4i", 0.0032, 0, 0.2528], ["Ta", "4i", 0.2, 0, 0.6448], ["Ta", "4i", 0.3991, 0, 0.0476], ["Nb", "4i", 0.1997, 0, 0.1488], ["W", "4i", 0.4028, 0, 0.5473]]}}, "values": {"formation_energy_eV_per_atom": -0.035, "energy_above_hull_meV_per_atom": 16, "cohesive_energy_eV_per_atom": 7.69, "band_gap_eV": 0.0, "states_at_fermi_level_per_eV_per_atom": 1.07, "unenhanced_sommerfeld_coefficient_mJ_per_K2_per_mol_of_atoms": 2.51, "density_g_per_cm3": 15.55, "volume_Å3_per_atom": 17.5, "magnetic_order": "none", "formation_energy_with_spin_orbit_eV_per_atom": -0.035, "band_gap_with_spin_orbit_eV": 0.0, "states_at_fermi_level_with_spin_orbit_per_eV_per_atom": 1.1, "dimensions_of_bonding": 3, "is_polar": false, "nearest_neighbours_Å": {"W–W": 2.74, "Ta–Nb": 2.79}, "neighbours": {"Ta1": "2 Nb at 2.79 and 3.30 Å, 4 W (2 at 2.80 and 2 at 3.26 Å) and 8 Ta at 2.82 to 3.26 Å", "Ta2": "4 Nb (1 at 2.81, 2 at 2.85 and 1 at 2.86 Å), 3 W (2 at 2.84 and 1 at 2.86 Å) and 7 Ta at 2.88 to 3.29 Å", "Ta3": "3 Nb at 2.82 Å, 3 W (1 at 2.83, 1 at 2.84 and 1 at 3.27 Å) and 8 Ta (3 at 2.85 to 2.87 and 5 at 3.26 to 3.29 Å)", "Nb": "9 Ta (8 at 2.79 to 2.86 and 1 at 3.30 Å), 2 Nb at 3.27 Å and 3 W at 3.30 Å", "W": "1 W at 2.74 Å, 10 Ta (7 at 2.80 to 2.86 and 3 at 3.26 to 3.27 Å) and 3 Nb at 3.30 Å"}, "lowest_mixture_of_other_formulas": [{"formula": "Ta3W", "space_group": "Immm", "share_of_atoms": 0.8, "formation_energy_eV_per_atom": -0.064, "structure_is_from": "Alexandria"}, {"formula": "Nb", "share_of_atoms": 0.2}], "energy_above_that_mixture_meV_per_atom": 16}, "notes_on_the_results": {"notes": ["The relaxed crystal is itself among the listed phases, one from Alexandria.", "No lower state came from starting with parallel or opposed spins."]}, "run_times": {"relaxation_and_ground_state": ["The learned potential PET-MAD, first guess at the structure, which DFT may not use (10 atoms): 12 s on 4 vCPUs (Intel Xeon).", "r²SCAN single point, 5 runs (10 atoms): from 13 s (192 k-points, light settings) to 18 s (50 k-points, spin-polarised) on 4 vCPUs (AMD EPYC), summing to 80 s.", "r²SCAN single point, 18 runs: from 9 s (10 atoms, 192 k-points, spin-polarised, light settings) to 34 s (20 atoms, 120 k-points, spin-polarised, light settings) on 16 vCPUs (AMD EPYC), summing to 4.5 min.", "r²SCAN relaxation, 2 runs (10 atoms): 14 s (240 k-points, 6 steps) and 23 s (576 k-points, 5 steps) on 16 vCPUs (AMD EPYC).", "r²SCAN single point with band energies (10 atoms, 270 k-points, bands at 341 k-points): 25 s on 16 vCPUs (AMD EPYC).", "r²SCAN single point with density of states (10 atoms, 135 k-points, 1,080-point k-mesh for the density of states): 12 s on 16 vCPUs (AMD EPYC).", "r²SCAN+SOC single point with density of states (10 atoms, 135 k-points, 1,080-point k-mesh for the density of states): 48 s on 16 vCPUs (AMD EPYC).", "Together these used 1.8 vCPU-hours."]}}